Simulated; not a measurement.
{"material": "amorphous Al₀.₉Ti₀.₁O₁.₅₅ on GaN", "family": "amorphous insulators on GaN and silicon carbide", "design": {"channel": "GaN", "host": "Al", "guest": "Ti", "share": 0.1, "nitrogen": 0}, "what": "band alignment of amorphous Al₀.₉Ti₀.₁O₁.₅₅ on GaN(0001)", "method": "The line-up is the mean of 10 stacks in r²SCAN, and the insulator's edges are the median of 6 vibrating cells in dielectric-dependent PBE0. All were quenched with the learned potential PET-MAD. The channel's edges are HSE06's, with spin–orbit coupling. The code is our DFT code, but for the channel's lattice and spin–orbit shift and the permittivity, which are VASP's. The interfaces are abrupt, with no interlayer. A stack has a gap if r²SCAN gives it over 0.3 eV at its one k-point. The others are averaged in, and the barriers are unsound if they are the majority. VASP is version 6.6.1, in our patched build r9 for the channel, and our patched build r10 for the permittivity. Stacks and cells of the glass are tested by their structures, with limits of our own, and those that fail are left out of the means. A stack fails if no chain of bonds leads through its insulator, if it holds a molecule of N₂, or if it partly crystallised. A cell of the glass fails for either of the last two reasons, and also counts as partly crystallised if neighbouring cations' bond-order vectors q₆ overlap by over 0.5 on average. One with a bond between two anions is also run in r²SCAN on 2×2×2 k-points, and fails unless it has a gap of at least 0.5 eV there. Any that fail several tests are counted under only one. The method's own check against measurements was made without these tests. In 2 of the 6 cells of the glass that count, the conduction edge passes over a different number of empty levels in the snapshot than at rest, so its shift with the vibrations is partly a change of level. PET-MAD gives forces in two ways, as the gradient of its energy and by a quicker direct prediction, which needn't agree with it. The glass alone was quenched with the gradient. The stacks, and the glasses in the method's own check against measurements, were quenched with the direct forces. On average, the middles of the stacks' films are 98% as dense as the glass. The optical permittivity is from r²SCAN in VASP.", "check_against_measurements": {"summary": "Barriers for holes were compared with 18 photoemission values from three groups, mostly of simple oxides on GaN. A change of insulator within one group's values was 0.63 eV off, against 1.03 eV for predicting no change, but among the metal oxides alone it was hardly better than predicting no change. Barriers for electrons failed the same check (1.6 eV off, no better than no change), and oxynitrides, the interface's own dipole and the other properties are unchecked.", "properties": {"barrier for holes": {"bar": "missed, with an error in a change of 0.63 eV, where 0.5 was allowed and predicting no change gives 1.03", "least_change_taken_as_resolved": "0.65 eV"}}, "failed": {"barrier for electrons": "an error in a change of 1.63 eV, against a bar of 0.50 and 1.60 for predicting no change"}}, "known_limit": "Against 12 measured cases on GaN and SiC, ten of this method's conduction edges were within about 0.8 eV, as often high as low. MgO's was about 3 eV too low, and that of an oxide of Al and Ti 1.5 eV too high. So a change in the barrier for electrons between insulators was no better than predicting none.", "caveats": ["By our own rule, a cell is partly crystallised if its cations' strongest Bragg peak is over half a perfect crystal's. Glassy ones have 0.15 to 0.4 of it, and some lie between.", "The hybrid's gaps of these glasses can miss those of real films by about 2 eV either way. Silica's is 9.9 eV against a measured 8.9 (Afanas'ev and Stesmans, 2000), and MgO's barriers on GaN are 2.3 eV for holes and 0.1 for electrons, against a measured 1.2 and 2.8 (Supardan and colleagues, 2019)."], "why_null": "On GaN, this method put the conduction edge about 3 eV too low for MgO, and 1.5 eV too high for an oxide of Al and Ti, so it gives no barrier for electrons for insulators like those.", "against_photoemission": "This very pair wasn't compared. In the check's Al₂O₃ on GaN, the insulator's conduction edge over the channel's valence edge is 0.13 eV above the median of 3 series of measurements (whose values span 0.8 eV), and the barrier for holes is within 0.1 eV of the median of 2 series of measurements (whose values span 0.8 eV). This design may miss by another amount.", "percent_of_stacks_with_a_gap": 100.0, "channel_gap_ev": 3.154, "values": {"electron_barrier_ev": null, "hole_barrier_ev": 1.334, "insulator_gap_ev": 6.872, "density_g_cm3": 2.996, "optical_permittivity": 2.856}, "standard_errors_of_sampling": {"electron_barrier_ev": null, "hole_barrier_ev": 0.129, "insulator_gap_ev": 0.159, "density_g_cm3": 0.04, "optical_permittivity": 0.038}, "tests_of_the_structures": {"stacks": {"calculated": 10, "passed": 10}, "cells_of_the_glass": {"calculated": 6, "passed": 6}}, "definitions": "The barrier for holes is the channel's valence edge less the insulator's, and that for electrons is the insulator's conduction edge less the channel's. By our own rule, the glass's valence edge passes over one filled level for every 20 anions, which in oxides usually puts it 0.2 to 0.7 eV under the highest, and with nitrogen can put it further. Its conduction edge passes over up to as many empty levels that are spread over fewer than ten atoms.", "run_times": ["r²SCAN and HSE06 on the channel's crystal in our DFT code (4 atoms): 11 s on 16 vCPUs (Intel Xeon).", "melt and quench of the insulator on the channel with PET-MAD, 10 runs (302 atoms): 1,320 to 2,757 s each on 16 vCPUs (AMD EPYC).", "r²SCAN relaxation of the stack in our DFT code, 10 runs (392 atoms): 227 to 658 s each on 16 vCPUs (AMD EPYC, Intel Xeon).", "melt, quench and vibrations of the glass with PET-MAD, on its energy's gradient, 6 runs (125 atoms): 5,654 to 5,824 s each on 4 vCPUs (AMD EPYC).", "r²SCAN relaxation of the glass in our DFT code, 6 runs (125 atoms): 121 to 263 s each on 16 vCPUs (AMD EPYC, Intel Xeon).", "levels of the glass in our DFT code, once with HSE06 and twice with dielectric-dependent PBE0, 6 runs (125 atoms): 168 to 220 s each on 16 vCPUs (AMD EPYC)."]}